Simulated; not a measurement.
{"formula": "WB2", "space_group": "P6_3/mmc", "property": "Seebeck coefficient against doping and temperature", "of": {"carriers": "electrons"}, "method": {"name": "Boltzmann equation at a constant relaxation time, on r²SCAN's bands with spin–orbit coupling", "program": "The DFT code and BoltzTraP2 26.3.1", "known_error": "In our tests on six undoped semimetals at 300 K, it had the wrong sign in four, and missed the measured coefficients by 9 to 177 μV/K. In later tests with the DFT code on ScAs and WSi₂, whose bands overlap by over 1 eV, it had the right signs, and missed their small coefficients by up to 7 μV/K. Our only test on a doped crystal whose bands overlap by over 0.1 eV in r²SCAN was Cu₃SbSe₄, which is really a semiconductor, and there it missed measured coefficients by up to 340 μV/K. Our checks add no k-points between the lines that a note describes, so a value can occasionally be off by several times what they show, above all where many bands cross near an edge, as in a supercell."}, "notes": ["Each mass is that of one parabolic band with as many electrons and the same conductivity or Seebeck coefficient. Those are of the electrons alone, and count the undoped crystal's own among them.", "The values without an axis are for grains of all orientations side by side.", "While one sign of carrier conducts, the coefficient depends on how the relaxation time changes with energy, and not on its length. The second set of values has scattering in proportion to the density of states, which in doped crystals missed measurements by more, nearly always falling short, and sometimes had the wrong sign. Among undoped semimetals it had the measured sign in CoSi, NbP, NbAs, TaAs and ScAs, but on r²SCAN's bands not in Fe₂VAl.", "The highest power factor is sought among the dopings of 10¹⁷ to 10²¹ per cm³ that give the coefficient the carriers' own sign, and leave the Fermi level within 0.5 eV of the overlap.", "Doping only moves the Fermi level in the static crystal's bands, which is crude at 10²¹ per cm³. Phonon drag and polarons are left out, and whether the crystal can be so doped or so heated isn't calculated.", "The remaining notes are on the crystal's structure and ground state.", "A real form can lie above another if it is made at high pressure or temperature. DFT can also misrank two forms, as r²SCAN puts rutile above anatase, and hcp Co above bcc."], "caution": "Some of these results are doubtful; see the notes after them.", "structure": {"cell": {"a": 3.01, "c": 13.971}, "sites": [["W", "4f", "1/3", "2/3", 0.6354], ["B", "2b", 0, 0, 0.25], ["B", "2c", "1/3", "2/3", 0.25], ["B", "4f", "1/3", "2/3", 0.0232]], "relaxed_in": "r²SCAN", "starting_structure": "a measured one from the Crystallography Open Database"}, "values": {"net_doping_per_cm3": [1e+18, 1e+19, 1e+20, 1e+21], "seebeck_coefficient_microvolt_per_K": {"300 K": [-3, -3, -3, -3], "600 K": [-5, -5, -5, -5], "900 K": [-7, -7, -7, -7]}, "seebeck_coefficient_with_scattering_by_density_of_states_microvolt_per_K": {"300 K": [-13, -13, -12, -9], "600 K": [-20, -20, -20, -17], "900 K": [-22, -22, -22, -19]}, "seebeck_coefficient_by_axis_microvolt_per_K": {"a": {"300 K": [-3, -3, -3, -3], "600 K": [-4, -4, -4, -4], "900 K": [-5, -5, -5, -6]}, "c": {"300 K": [-3, -3, -3, -3], "600 K": [-6, -6, -6, -6], "900 K": [-9, -9, -9, -9]}}, "conductivity_over_relaxation_time_1e18_per_ohm_m_s": {"300 K": [630, 630, 630, 640], "600 K": [640, 640, 640, 640], "900 K": [640, 640, 640, 650]}, "conductivity_over_relaxation_time_by_axis_1e18_per_ohm_m_s": {"a": {"300 K": [520, 520, 520, 530], "600 K": [520, 520, 520, 530], "900 K": [530, 530, 530, 530]}, "c": {"300 K": [860, 860, 860, 870], "600 K": [860, 860, 860, 870], "900 K": [870, 870, 870, 880]}}, "undoped_seebeck_coefficient_microvolt_per_K": {"300 K": -3, "600 K": -5, "900 K": -7}, "undoped_seebeck_coefficient_with_scattering_by_density_of_states_microvolt_per_K": {"300 K": -13, "600 K": -20, "900 K": -22}, "undoped_seebeck_coefficient_by_axis_microvolt_per_K": {"a": {"300 K": -3, "600 K": -4, "900 K": -5}, "c": {"300 K": -3, "600 K": -6, "900 K": -9}}, "undoped_conductivity_over_relaxation_time_1e18_per_ohm_m_s": {"300 K": 630, "600 K": 640, "900 K": 640}, "undoped_conductivity_over_relaxation_time_by_axis_1e18_per_ohm_m_s": {"a": {"300 K": 520, "600 K": 520, "900 K": 530}, "c": {"300 K": 860, "600 K": 860, "900 K": 870}}, "undoped_carriers_of_each_sign_per_cm3": {"300 K": 8.3e+21, "600 K": 8.4e+21, "900 K": 8.4e+21}, "fermi_level_above_the_conduction_band_bottom_eV": {"300 K": [0.73, 0.73, 0.73, 0.77], "600 K": [0.73, 0.73, 0.73, 0.77], "900 K": [0.74, 0.74, 0.74, 0.77]}, "conductivity_mass_in_electron_masses": {"300 K": [1.1, 1.1, 1.1, 1.1], "600 K": [1.1, 1.1, 1.1, 1.1], "900 K": [1.1, 1.1, 1.1, 1.1]}, "seebeck_mass_in_electron_masses": {"300 K": [1.7, 1.7, 1.7, 1.7], "600 K": [1.7, 1.7, 1.7, 1.7], "900 K": [1.7, 1.7, 1.7, 1.7]}, "highest_power_factor_over_relaxation_time_1e10_W_per_m_K2_s": {"300 K": null, "600 K": null, "900 K": null}, "doping_at_that_power_factor_per_cm3": {"300 K": null, "600 K": null, "900 K": null}, "seebeck_coefficient_at_that_power_factor_microvolt_per_K": {"300 K": null, "600 K": null, "900 K": null}, "overlap_of_these_bands_eV": 2.35}, "ground_state": {"method": "r²SCAN", "program": "dft", "energy_above_hull_meV_per_atom": 34, "magnetic_order": "none"}, "notes_on_the_results": {"notes": ["The undoped crystal's own electrons and holes change the coefficient by 10 μV/K or more up to 10²¹ per cm³ at 300 K, up to 10²¹ at 600 K and up to 10²¹ at 900 K, and the second set's often at heavier doping and lower temperature too. Those values hang on the overlap, and on giving electrons and holes the same relaxation time. r²SCAN can close a real gap.", "The bands have an overlap of 2.35 eV, against an overlap of 2.40 eV without spin–orbit coupling. A narrow gap or an overlap can change much with the method, and these results with it.", "The sums count the calculated bands' states within 1.2 eV of the band edges, with BoltzTraP2's limit on the Fermi function's argument (fd._FD_XMAX) set to 60. For the second set, our script finds the mean squared velocity at each energy in bins of 0.005 meV, on up to eight randomly shifted k-meshes.", "BoltzTraP2 interpolated the bands from 2,547 k-points that symmetry leaves distinct, and misses further points in and around the overlap by about 6 meV. The crystal's lattice planes lie up to 14.0 Å apart, so each k-point near a band edge was put on a line of 12 across the zone, at right angles to those planes. As a check, the sums were repeated with lines of half as many, and with a Fourier series that is smoother from one line to the next, and on a coarser mesh of the interpolated bands, each time with other random shifts. That changes the given tables of Seebeck coefficients and conductivities by 4% or less, with a coefficient's size taken as at least 86 μV/K and at most 500. Any that it changes by over 5%, or doesn't give, is null, as is an axis's coefficient wherever its conductivity is. So is any mass or power factor that rests on one, or itself changes by over 10%, or whose best doping isn't settled.", "If the real crystal has a gap, even HSE06 may leave it too narrow or closed, since the structure was relaxed without one, which can move the bonds that set it.", "The undoped values hang on the overlap, and the coefficient above all on the assumption that electrons and holes have the same relaxation time.", "The remaining notes are on the crystal's structure and ground state.", "The crystal lies 34 meV per atom above another structure of this formula, one from our own calculations in space group P6_3/mmc too but with its atoms arranged differently."]}, "run_times": {"this_property": ["r²SCAN+SOC single point with band energies, 4 runs (12 atoms, 588 k-points): from 11 s (bands at 38 k-points) to 28 s (bands at 249 k-points) on 16 vCPUs (AMD EPYC), summing to 86 s.", "r²SCAN+SOC single point with band energies, 8 runs (12 atoms, 588 k-points): from 56 s (bands at 227 k-points) to 2.4 min (bands at 226 k-points) on 4 vCPUs (Intel Xeon), summing to 15 min.", "BoltzTraP2, band interpolation and Boltzmann transport, 3 runs (12 atoms, 16 bands): from 4.3 min (2,118 irreducible k-points) to 4.9 min (2,547 irreducible k-points) on 16 vCPUs (AMD EPYC), summing to 14 min.", "BoltzTraP2, band interpolation and Boltzmann transport (12 atoms, 16 bands, 2,547 irreducible k-points): 2.7 min on 4 vCPUs (AMD EPYC).", "Together these used 5.3 vCPU-hours."]}}